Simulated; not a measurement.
{"formula": "Cu3MnO6", "space_group": "P2_1/c", "property": "band gap", "method": {"name": "HSE06, without phonons or spin–orbit coupling", "program": "dft", "known_error": "In our tests HSE06 left no gap in two magnets that are measured to have one of about 1 eV or more."}, "notes": ["The calculation keeps the crystal's symmetry, so it could miss a gap that needs orbitals or charges to order, or atoms to pair.", "The remaining notes are on the crystal's structure and ground state.", "r²SCAN binds monovalent Cu in oxides too weakly against divalent Cu and the metal, by about 0.1 eV for each Cu atom in our test against measurement. So it makes Cu₂O unstable against CuO and Cu, though the real one is stable.", "r²SCAN+U can choose the wrong magnetic order, or give one to a crystal that really has none."], "caution": "The crystal's structure or ground state is in some doubt; see the notes after the results.", "structure": {"cell": {"a": 4.699, "b": 4.863, "c": 9.742, "beta": 120.35}, "sites": [["Cu", "2a", 0, 0, 0], ["Cu", "4e", 0.2002, 0.0725, 0.7043], ["Mn", "2d", 0.5, 0, 0.5], ["O", "4e", 0.1048, 0.1929, 0.4289], ["O", "4e", 0.1925, 0.701, 0.3995], ["O", "4e", 0.4469, 0.1023, 0.2979]], "relaxed_in": "r²SCAN+U (U = 1.7 eV on Mn)", "starting_structure": "a calculated one from the Open Quantum Materials Database"}, "values": {"band_gap_eV": 0.0, "sizes_of_the_largest_moments_within_atomic_spheres_μB": {"Mn": 2.61, "Cu": 0.49}}, "ground_state": {"method": "r²SCAN+U", "program": "dft", "energy_above_hull_meV_per_atom": 105, "band_gap_eV": 0.0, "magnetic_order": "antiferromagnetic"}, "notes_on_the_results": {"notes": ["The bands touch, cross or nearly do, so any gap is under 0.05 eV.", "The band edges aren't followed once the gap has closed, so how far the bands overlap or have crossed is unknown.", "The remaining notes are on the crystal's structure and ground state.", "Another structure of this formula, one from Alexandria in space group Cmmm, lies 25 meV per atom below the crystal.", "The crystal comes out as a metal with its U, which suits insulators: a U favours moments, and an order of charges or orbitals that would open a gap can be missed."]}, "run_times": {"this_property": ["HSE06 single point with band energies, 2 runs (40 atoms, 48 k-points, bands at 7 k-points, spin-polarised): 3.0 to 3.6 min each on 32 vCPUs (AMD EPYC).", "PBEsol+U single point, 6 runs (40 atoms, 9 k-points, spin-polarised): 17 to 26 s each on 4 vCPUs (AMD EPYC), summing to 2.2 min.", "PBEsol+U search for the lowest filling of the orbitals (40 atoms, 9 k-points, spin-polarised, light settings): 3.5 min on 16 vCPUs (AMD EPYC).", "Together these used 4.6 vCPU-hours."]}}